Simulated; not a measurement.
{"formula": "Ca3AgGa3Si2", "space_group": "P-62m", "property": "electric field gradients and quadrupole couplings", "method": {"name": "r²SCAN", "program": "dft", "known_error": "In our tests on 74 crystals, 83 quadrupole couplings of various elements lay typically 10% from the measured ones, and within 25% four times in five, though small ones can be far off."}, "notes": ["The gradients are for atoms at rest. Vzz is the tensor's principal value of largest size. A coupling is the size of eQVzz/h, for the isotope's tabulated quadrupole moment Q (Stone, IAEA, INDC(NDS)-0833, 2021)."], "caution": "Some of these results are doubtful; see the notes after them.", "values": {"sites": {"Ca": {"Vzz_1e21_V_per_m2": -0.82, "asymmetry": 0.93, "isotope": "43Ca", "quadrupole_coupling_size_MHz": 0.813, "highest_NQR_line_MHz": 0.158}, "Ag": {"Vzz_1e21_V_per_m2": -1.98, "asymmetry": 0.0}, "Ga": {"Vzz_1e21_V_per_m2": -4.49, "asymmetry": 0.13, "Vzz_axis": "along c", "isotope": "69Ga", "quadrupole_coupling_size_MHz": 18.6, "highest_NQR_line_MHz": 9.31}, "Si": {"Vzz_1e21_V_per_m2": -5.44, "asymmetry": 0.0}}}, "structure": {"cell": {"a": 6.948, "c": 4.41}, "sites": [["Ca", "3f", 0.4252, 0, 0], ["Ag", "1a", 0, 0, 0], ["Ga", "3g", 0.7509, 0, 0.5], ["Si", "2d", "1/3", "2/3", 0.5]], "relaxed_in": "r²SCAN", "starting_structure": "a guess, made by putting other elements into a known structure and scaling its cell"}, "ground_state": {"method": "r²SCAN", "program": "dft", "energy_above_hull_meV_per_atom": 78, "magnetic_order": "none"}, "notes_on_the_results": {"notes": ["By Löwdin's projections, Ga's p orbital along the axis of Vzz holds 0.94 electrons, and the two across it 0.69 each on average. These counts move charge from anions to cations, so they compare only between sites with like neighbours, and to about 0.03 electron. In our tests such counts followed large changes of a gradient, but not always those of about 10%.", "At Ca, Ag and Si, a coarser mesh of k-points may change the gradient by up to a quarter, or by 0.04 × 10²¹ V/m² where it is small.", "Where the asymmetry is near 1, Vzz's sign and axis say little."]}, "run_times": {"this_property": ["r²SCAN single point with electric field gradients (9 atoms, 2,736 k-points): 18 s on 16 vCPUs (AMD EPYC).", "r²SCAN single point with electric field gradients (9 atoms, 1,215 k-points): 24 s on 4 vCPUs (AMD EPYC).", "r²SCAN single point (9 atoms, 539 k-points): 24 s on 4 vCPUs (AMD EPYC).", "Together these used 8.0 vCPU-minutes."]}}